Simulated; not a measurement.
{"formula": "Li3Al2", "space_group": "R-3m", "property": "formation and cohesive energy", "units": {"formation energy": "eV per atom", "cohesive energy": "eV per atom"}, "notes": ["These energies are for 0 K, without zero-point motion, and without spin–orbit coupling unless their method names it.", "The starting structure is a calculated one from the Materials Project, with 5 atoms in the primitive cell.", "A method without structure_from relaxed the crystal itself. Its time sums all of its runs on this crystal, with any search of magnetic orders. A method with structure_from starts from that ground state, whose runs its time leaves out, and so does one with relaxed_again_from, which then relaxes the crystal by its own method. Runs on elements and free atoms, which many crystals share, are mostly left out too. Machines differ, so like runs' times can differ severalfold. K-points are counted before symmetry."], "calculated": {"learned potentials": [{"method": "MACE-MPA-0 (a learned potential that was trained on PBE), at its own relaxed structure and not DFT's", "program": "UPET 0.3.1; MACE 0.3.16; ASE 3.30", "values": {"formation energy": -0.183}, "vCPU_hours": 0.31, "longest_run": "The learned potentials MACE-MPA-0, PET-MAD, PET-OMat and PET-OMATPES, relaxation in each (9 atoms): 42 s on 4 vCPUs (AMD EPYC)", "time_is_shared_with": ["PET-MAD", "PET-OMATPES", "PET-OMat"]}, {"method": "PET-MAD (a learned potential that was trained on r²SCAN), at its own relaxed structure and not DFT's", "program": "UPET 0.3.1; MACE 0.3.16; ASE 3.30", "values": {"formation energy": -0.195}, "vCPU_hours": 0.31, "longest_run": "The learned potentials MACE-MPA-0, PET-MAD, PET-OMat and PET-OMATPES, relaxation in each (9 atoms): 42 s on 4 vCPUs (AMD EPYC)", "time_is_shared_with": ["PET-OMATPES", "PET-OMat", "MACE-MPA-0"]}, {"method": "PET-OMat (a learned potential that was trained on PBE), at its own relaxed structure and not DFT's", "program": "UPET 0.3.1; MACE 0.3.16; ASE 3.30", "values": {"formation energy": -0.187}, "vCPU_hours": 0.31, "longest_run": "The learned potentials MACE-MPA-0, PET-MAD, PET-OMat and PET-OMATPES, relaxation in each (9 atoms): 42 s on 4 vCPUs (AMD EPYC)", "time_is_shared_with": ["PET-MAD", "PET-OMATPES", "MACE-MPA-0"]}, {"method": "PET-OMATPES (a learned potential that was trained on r²SCAN), at its own relaxed structure and not DFT's", "program": "UPET 0.3.1; MACE 0.3.16; ASE 3.30", "values": {"formation energy": -0.21}, "vCPU_hours": 0.31, "longest_run": "The learned potentials MACE-MPA-0, PET-MAD, PET-OMat and PET-OMATPES, relaxation in each (9 atoms): 42 s on 4 vCPUs (AMD EPYC)", "time_is_shared_with": ["PET-MAD", "PET-OMat", "MACE-MPA-0"]}], "the local density approximation": [{"method": "LDA", "program": "our DFT code", "notes": ["Its PAW files were made for PBE, and in tests two programs' LDA formation energies typically differed by 0.01 eV per atom, and by 0.02 in oxides."], "values": {"formation energy": -0.216}, "vCPU_hours": 0.037, "longest_run": "Our DFT code, LDA relaxation (5 atoms, 11×11×11 k-mesh, 4 steps): 7 s on 4 vCPUs (Intel Xeon)"}], "GGAs": [{"method": "AM05", "program": "VASP 6.6.1", "values": {"formation energy": -0.143}}, {"method": "BLYP", "program": "our DFT code", "values": {"formation energy": -0.295}, "vCPU_hours": 0.041, "longest_run": "Our DFT code, BLYP relaxation (5 atoms, 675 k-points, 6 steps): 7 s on 4 vCPUs (AMD EPYC)"}, {"method": "PBE", "program": "VASP 6.6.1", "values": {"formation energy": -0.192}}, {"method": "PBE", "program": "our DFT code", "values": {"formation energy": -0.192}, "vCPU_hours": 0.04, "longest_run": "Our DFT code, PBE relaxation (5 atoms, 675 k-points, 5 steps): 8 s on 4 vCPUs (Intel Xeon)"}, {"method": "PBEsol", "program": "our DFT code", "values": {"formation energy": -0.179}, "vCPU_hours": 0.038, "longest_run": "Our DFT code, PBEsol relaxation (5 atoms, 675 k-points, 6 steps): 7 s on 4 vCPUs (AMD EPYC)"}, {"method": "PBEsol", "program": "VASP 6.6.1", "values": {"formation energy": -0.178}}, {"method": "revPBE", "program": "our DFT code", "values": {"formation energy": -0.179}, "vCPU_hours": 0.044, "longest_run": "Our DFT code, revPBE relaxation (5 atoms, 11×11×11 k-mesh, 4 steps): 8 s on 4 vCPUs (Intel Xeon)"}, {"method": "RPBE", "program": "our DFT code", "values": {"formation energy": -0.18}, "vCPU_hours": 0.046, "longest_run": "Our DFT code, RPBE relaxation (5 atoms, 11×11×11 k-mesh, 4 steps): 9 s on 4 vCPUs (Intel Xeon)"}], "GGAs with dispersion forces": [{"method": "BEEF-vdW", "program": "VASP 6.6.1", "values": {"formation energy": -0.18}}, {"method": "optB86b-vdW", "program": "VASP 6.6.1", "values": {"formation energy": -0.2}}, {"method": "optB88-vdW", "program": "VASP 6.6.1", "values": {"formation energy": -0.244}}, {"method": "PBE+D3", "program": "our DFT code", "values": {"formation energy": -0.214}, "vCPU_hours": 0.038, "longest_run": "Our DFT code, PBE+D3 relaxation (5 atoms, 11×11×11 k-mesh, 4 steps): 8 s on 4 vCPUs (Intel Xeon)"}, {"method": "rev-vdW-DF2", "program": "VASP 6.6.1", "values": {"formation energy": -0.204}}, {"method": "revPBE+D3", "program": "our DFT code", "values": {"formation energy": -0.22}, "vCPU_hours": 0.042, "longest_run": "Our DFT code, revPBE+D3 relaxation (5 atoms, 1,600 k-points, 4 steps): 8 s on 4 vCPUs (Intel Xeon)"}, {"method": "rVV10", "program": "VASP 6.6.1", "values": {"formation energy": -0.186}}, {"method": "vdW-DF-cx", "program": "VASP 6.6.1", "values": {"formation energy": -0.174}}, {"method": "vdW-DF2", "program": "VASP 6.6.1", "values": {"formation energy": -0.262}}, {"method": "vdW-DF3-opt2", "program": "VASP 6.6.1", "values": {"formation energy": -0.206}}, {"method": "BEEF-vdW, with its ensemble's spread", "program": "VASP 6.6.1", "relaxed_again_from": "r²SCAN", "uncertainty_of_the_calculation": {"formation energy": 0.11}, "values": {"formation energy": -0.18}}], "meta-GGAs": [{"method": "LAK", "program": "VASP 6.6.1", "values": {"formation energy": -0.181}}, {"method": "MS2", "program": "VASP 6.6.1", "values": {"formation energy": -0.209}}, {"method": "r²SCAN", "program": "our DFT code", "values": {"formation energy": -0.194, "cohesive energy": 2.58}, "vCPU_hours": 0.053, "longest_run": "Our DFT code, r²SCAN relaxation (5 atoms, 11×11×11 k-mesh, 4 steps): 6 s on 16 vCPUs (AMD EPYC)"}, {"method": "r²SCAN", "program": "VASP 6.6.1", "values": {"formation energy": -0.19, "cohesive energy": 2.58}}, {"method": "r²SCAN", "program": "ABINIT 10.8.3", "values": {"formation energy": -0.201}}, {"method": "r²SCAN+D3", "program": "our DFT code", "values": {"formation energy": -0.204}, "vCPU_hours": 0.067, "longest_run": "Our DFT code, r²SCAN+D3 relaxation (5 atoms, 675 k-points, 6 steps): 7 s on 4 vCPUs (Intel Xeon)"}, {"method": "r²SCAN+D4", "program": "our DFT code", "values": {"formation energy": -0.181}, "vCPU_hours": 0.058, "longest_run": "Our DFT code, r²SCAN+D4 relaxation (5 atoms, 675 k-points, 5 steps): 8 s on 4 vCPUs (AMD EPYC)"}, {"method": "r²SCAN+rVV10", "program": "our DFT code", "values": {"formation energy": -0.188, "cohesive energy": 2.66}, "vCPU_hours": 0.066, "longest_run": "Our DFT code, r²SCAN+rVV10 single point (5 atoms, 11×11×11 k-mesh): 6 s on 4 vCPUs (Intel Xeon)"}, {"method": "SCAN", "program": "VASP 6.6.1", "values": {"formation energy": -0.201}}], "hybrid functionals": [{"method": "B3LYP", "program": "our DFT code", "values": {"formation energy": -0.317}, "vCPU_hours": 0.28, "longest_run": "Our DFT code, B3LYP relaxation (5 atoms, 196 k-points, 4 steps): 51 s on 16 vCPUs (AMD EPYC)"}, {"method": "HSE06", "program": "our DFT code", "values": {"formation energy": -0.213}, "vCPU_hours": 0.61, "longest_run": "Our DFT code, HSE06 relaxation (5 atoms, 196 k-points, 4 steps): 2.1 min on 16 vCPUs (Intel Xeon)"}, {"method": "HSE06", "program": "VASP 6.6.1", "values": {"formation energy": -0.216}}, {"method": "HSE06+D3", "program": "our DFT code", "values": {"formation energy": -0.241}, "vCPU_hours": 0.31, "longest_run": "Our DFT code, HSE06+D3 relaxation (5 atoms, 196 k-points, 6 steps): 53 s on 16 vCPUs (AMD EPYC)"}, {"method": "HSEsol", "program": "our DFT code", "values": {"formation energy": -0.206}, "vCPU_hours": 0.3, "longest_run": "Our DFT code, HSEsol relaxation (5 atoms, 196 k-points, 4 steps): 55 s on 16 vCPUs (Intel Xeon)"}, {"method": "PBE0", "program": "our DFT code", "values": {"formation energy": -0.222}, "vCPU_hours": 0.22, "longest_run": "Our DFT code, PBE0 relaxation (5 atoms, 196 k-points, 4 steps): 36 s on 16 vCPUs (AMD EPYC)"}, {"method": "r²SCAN0", "program": "our DFT code", "values": {"formation energy": -0.213}, "vCPU_hours": 0.26, "longest_run": "Our DFT code, r²SCAN0 relaxation (5 atoms, 196 k-points, 4 steps): 45 s on 16 vCPUs (AMD EPYC)"}, {"method": "r²SCANh", "program": "our DFT code", "values": {"formation energy": -0.202}, "vCPU_hours": 0.27, "longest_run": "Our DFT code, r²SCANh relaxation (5 atoms, 196 k-points, 4 steps): 47 s on 16 vCPUs (AMD EPYC)"}], "the RPA": [{"method": "RPA", "program": "VASP 6.6.1", "structure_from": "r²SCAN", "uncertainty_of_the_calculation": {"formation energy": 0.03, "cohesive energy": 0.05}, "notes": ["The RPA's orbitals, r²SCAN's and not PBEsol's, were chosen here partly because they matched measured energies and volumes slightly better, in tests that may have included this crystal."], "values": {"formation energy": -0.21, "cohesive energy": 2.36}}]}, "without_a_value": [{"methods": ["revTPSS in VASP"], "why": "Our set-up doesn't run it."}, {"methods": ["r²SCAN-L in VASP"], "why": "Our set-up doesn't run it."}, {"methods": ["OFR2 in VASP"], "why": "Our set-up doesn't run it."}, {"methods": ["AFQMC on cohesion, on r²SCAN in our DFT code"], "why": "Our set-up doesn't run it: As it's set up here, AFQMC walks closed shells at one k-point, so it takes only an insulator without moments, and this crystal isn't one."}, {"methods": ["diffusion Monte Carlo on cohesion, on r²SCAN in our DFT code"], "why": "Our set-up doesn't run it: As it's set up here, diffusion Monte Carlo takes only an insulator without moments, and this crystal isn't one."}]}